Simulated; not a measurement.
{"formula": "Ba2AgCuS2F2", "space_group": "P-4m2", "property": "Seebeck coefficient against doping and temperature", "of": {"carriers": "holes"}, "method": {"name": "Boltzmann equation at a constant relaxation time, on HSE06's bands with spin–orbit coupling, as our own script fitted them to its levels and r²SCAN's", "program": "The DFT code and BoltzTraP2 26.3.1", "known_error": "In our only tests with gaps over 1 eV in r²SCAN, on three oxides and TiCoSb, whose gaps reach 2.2 eV, it fell short of all 14 measured coefficients, typically by a third. Our checks add no k-points between the lines that a note describes, so a value can occasionally be off by several times what they show, above all where many bands cross near an edge, as in a supercell."}, "notes": ["Each mass is that of one parabolic band with as many holes and the same conductivity or Seebeck coefficient.", "While one sign of carrier conducts, the coefficient depends on how the relaxation time changes with energy, and not on its length. The second set of values has scattering in proportion to the density of states, which in doped crystals missed measurements by more, nearly always falling short, and sometimes had the wrong sign.", "The highest power factor is sought among the dopings of 10¹⁷ to 10²¹ per cm³ that give the coefficient the carriers' own sign, and leave the Fermi level within 0.5 eV of the gap.", "Doping only moves the Fermi level in the static crystal's bands, which is crude at 10²¹ per cm³. Phonon drag and polarons are left out, and whether the crystal can be so doped or so heated isn't calculated.", "The remaining notes are on the crystal's structure and ground state.", "r²SCAN puts Cu's and Ag's filled d levels too high, so such a compound's gap is typically 0.6 to 1.1 eV too narrow, and can close."], "caution": "Some of these results are doubtful; see the notes after them.", "structure": {"cell": {"a": 4.184, "c": 9.2}, "sites": [["Ag", "1a", 0, 0, 0], ["Ba", "2g", 0, 0.5, 0.3279], ["Cu", "1b", 0.5, 0.5, 0], ["S", "2g", 0, 0.5, 0.8383], ["F", "1c", 0.5, 0.5, 0.5], ["F", "1d", 0, 0, 0.5]], "relaxed_in": "r²SCAN", "starting_structure": "a calculated one from the Open Quantum Materials Database"}, "values": {"net_doping_per_cm3": [1e+18, 1e+19, 1e+20, 1e+21], "seebeck_coefficient_microvolt_per_K": {"300 K": [634, 436, 238, 58], "600 K": [692, 493, 295, 102], "900 K": [726, 528, 329, 135]}, "seebeck_coefficient_with_scattering_by_density_of_states_microvolt_per_K": {"300 K": [624, 426, 229, 48], "600 K": [679, 480, 282, 86], "900 K": [708, 510, 311, 112]}, "seebeck_coefficient_by_axis_microvolt_per_K": {"a": {"300 K": [634, 436, 238, 57], "600 K": [692, 493, 295, 102], "900 K": [726, 528, 329, 135]}, "c": {"300 K": [null, null, null, null], "600 K": [null, null, null, null], "900 K": [null, null, null, null]}}, "conductivity_over_relaxation_time_1e18_per_ohm_m_s": {"300 K": [0.025, 0.25, 2.4, 22], "600 K": [0.023, 0.23, 2.2, 20], "900 K": [0.021, 0.21, 2.0, 18]}, "conductivity_over_relaxation_time_by_axis_1e18_per_ohm_m_s": {"a": {"300 K": [0.037, 0.37, 3.7, 33], "600 K": [0.034, 0.34, 3.4, 30], "900 K": [0.031, 0.31, 3.0, 27]}, "c": {"300 K": [null, null, null, null], "600 K": [null, null, null, null], "900 K": [null, null, null, null]}}, "fermi_level_below_the_valence_band_top_eV": {"300 K": [-0.13, -0.07, -0.01, 0.12], "600 K": [-0.31, -0.19, -0.07, 0.11], "900 K": [-0.5, -0.32, -0.14, 0.09]}, "conductivity_mass_in_electron_masses": {"300 K": [1.1, 1.1, 1.2, 1.3], "600 K": [1.2, 1.2, 1.3, 1.4], "900 K": [1.4, 1.4, 1.4, 1.5]}, "seebeck_mass_in_electron_masses": {"300 K": [3.0, 3.0, 2.8, 1.9], "600 K": [2.3, 2.3, 2.3, 1.9], "900 K": [2.0, 2.0, 2.0, 1.8]}, "highest_power_factor_over_relaxation_time_1e10_W_per_m_K2_s": {"300 K": 15, "600 K": 27, "900 K": 36}, "doping_at_that_power_factor_per_cm3": {"300 K": 2e+20, "600 K": 4e+20, "900 K": 6e+20}, "seebeck_coefficient_at_that_power_factor_microvolt_per_K": {"300 K": 172, "600 K": 177, "900 K": 179}, "gap_of_these_bands_eV": 2.71}, "ground_state": {"method": "r²SCAN", "program": "dft", "energy_above_hull_meV_per_atom": 32, "magnetic_order": "none"}, "notes_on_the_results": {"notes": ["The bands are r²SCAN's, corrected by a fit to HSE06's own levels at 46 k-points. Near the edges the fit misses a point that is left out of it by about 2 meV, on average.", "The bands have a gap of 2.71 eV, against a gap of 1.90 eV in r²SCAN with spin–orbit coupling.", "Within 0.3 eV of their top, the valence bands have maxima at Γ (one valley, shared by 2 bands).", "The sums count the calculated bands' states within 1.2 eV of the band edges, with BoltzTraP2's limit on the Fermi function's argument (fd._FD_XMAX) set to 60. For the second set, our script finds the mean squared velocity at each energy in bins of 0.005 meV, on up to eight randomly shifted k-meshes.", "BoltzTraP2 interpolated the bands from 434 k-points that symmetry leaves distinct, and misses further points near the edges by about 1 meV. The crystal's lattice planes lie up to 9.2 Å apart, so each k-point near a band edge was put on a line of 16 across the zone, at right angles to those planes. As a check, the sums were repeated with lines of half as many, and with a Fourier series that is smoother from one line to the next, each time with other random shifts. That changes the given tables of Seebeck coefficients and conductivities by 5% or less, with a coefficient's size taken as at least 86 μV/K and at most 500. Any that it changes by over 5%, or doesn't give, is null, as is an axis's coefficient wherever its conductivity is. So is any mass or power factor that rests on one, or itself changes by over 10%, or whose best doping isn't settled. The values along an axis are null wherever it conducts under 2% as well as the best, since the fit's errors of a few meV can exceed the bands' own dispersion along it.", "The values without an axis are for grains of all orientations side by side. It can conduct under 5% as well along c as it does at best, so the coefficient there is of little use."]}, "run_times": {"this_property": ["r²SCAN+SOC single point with band energies, 3 runs (8 atoms, 64 k-points): from 7 s (bands at 40 k-points) to 23 s (bands at 54 k-points) on 16 vCPUs, summing to 43 s.", "r²SCAN+SOC single point with band energies, 3 runs (8 atoms, 64 k-points): from 34 s (bands at 10 k-points) to 40 s (bands at 20 k-points) on 4 vCPUs (Intel Xeon), summing to 1.8 min.", "Gaussian-process model of a hybrid's correction to the bands, 3 runs: 1 s each on 4 vCPUs (AMD EPYC), summing to 3 s.", "HSE06+SOC single point with band energies, 2 runs (8 atoms, 32 k-points, light settings): 41 s (bands at 20 k-points) and 88 s (bands at 16 k-points) on 16 vCPUs.", "r²SCAN+SOC single point with band energies, 2 runs (8 atoms, 64 k-points, bands at 142 k-points): 1.7 to 2.4 min each on 16 vCPUs (Intel Xeon).", "BoltzTraP2, band interpolation and Boltzmann transport, 3 runs (8 atoms, 14 bands): from 44 s (237 irreducible k-points) to 51 s (434 irreducible k-points) on 4 vCPUs (Intel Xeon), summing to 2.4 min.", "BoltzTraP2, band interpolation and search for valleys (8 atoms, 14 bands, 156 irreducible k-points): 6 s on 4 vCPUs (Intel Xeon).", "Together these used 2.1 vCPU-hours."]}}